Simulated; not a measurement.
{"formula": "Sr2YNi2GaO7", "space_group": "Ima2", "property": "effective masses", "method": {"name": "r²SCAN+U without spin–orbit coupling or phonons, as the bare bands' conductivity masses, averaged over each edge's carriers at 300 K", "program": "The DFT code and BoltzTraP2 26.3.1", "known_error": "We have no test on magnets, whose masses depend strongly on the functional and the U."}, "notes": ["A carrier's mass is the harmonic mean over directions.", "The distance to the next band is the least at one k-point, among the states within 0.1 eV of the edge.", "The moments are held in their order, which a real crystal may have lost at 300 K. Another order, even of nearly the same energy, can halve or double a heavy mass.", "Values are capped at 50 mₑ. A heavier mass is only rough, and the interpolation's noise can make it far too light.", "These masses can depend strongly on the U, and with the same U two codes differed by a quarter in one of our tests. Real carriers in such a crystal may hop as small polarons, which are left out.", "The remaining notes are on the crystal's structure and ground state.", "In our tests on oxides of divalent Mn or Ni, the gap in r²SCAN with a U was mostly too narrow, by up to 1.8 eV.", "r²SCAN+U can choose the wrong magnetic order, or give one to a crystal that really has none."], "values": {"electron_mass_mₑ": 1.1, "electron_masses_by_direction_mₑ": {"along a": 1.1, "along c": 1.1, "along b": 1.1}, "electron_density_of_states_mass_mₑ": 1.1, "effective_density_of_conduction_states_at_300_K_per_cm3": 2.9e+19, "distance_to_the_next_conduction_band_of_its_spin_eV": 0.0, "hole_mass_mₑ": 1.1, "hole_masses_by_direction_mₑ": {"along c": 0.57, "along b": 1.1, "along a": "over 50"}, "hole_density_of_states_mass_mₑ": 3.5, "effective_density_of_valence_states_at_300_K_per_cm3": 1.7e+20, "distance_to_the_next_valence_band_of_its_spin_eV": 0.0}, "structure": {"cell": {"a": 22.083, "b": 5.6, "c": 5.491}, "sites": [["Sr", "8c", 0.1491, 0.0169, 0], ["Y", "4a", 0, 0, -0.0008], ["Ni", "8c", 0.0817, 0.5005, 0.0039], ["Ga", "4b", 0.25, 0.5736, 0.9658], ["O", "4b", 0.25, 0.631, 0.6278], ["O", "8c", 0.0631, 0.2335, 0.2385], ["O", "8c", 0.0682, 0.7666, 0.7716], ["O", "8c", 0.1753, 0.0515, 0.5304]], "relaxed_in": "r²SCAN+U (U = 2.4 eV on Ni)", "starting_structure": "a calculated one from the Materials Project"}, "ground_state": {"method": "r²SCAN+U", "program": "dft", "energy_above_hull_meV_per_atom": 51, "magnetic_order": "antiferromagnetic"}, "notes_on_the_results": {"notes": ["Holes: 0.57 mₑ along c, 1.09 along b and over 550 along a, with a harmonic mean of 1.13. Their density-of-states mass, with all bands and valleys, is 3.53 mₑ. Two bands of one spin meet at the edge, to within 5 meV.", "The magnetic cell is twice as large as the crystal's primitive cell. That folds the bands, so the next band can be the same one, brought from another wavevector."]}, "run_times": {"this_property": ["r²SCAN+U single point with band energies, 10 runs (52 atoms, 64 k-points, spin-polarised): from 83 s (bands at 1 k-point) to 8.2 min (bands at 160 k-points) on 16 vCPUs (AMD EPYC), summing to 58 min.", "BoltzTraP2, band interpolation and Boltzmann transport (52 atoms, 14 bands, 448 irreducible k-points): 10 s on 4 vCPUs (AMD EPYC).", "Together these used 15 vCPU-hours."]}}